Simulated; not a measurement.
{"formula": "Li6MoN4", "space_group": "P4_2/nmc", "property": "electronic permittivity and Born charges", "method": {"name": "HSE06 perturbation theory, with the ions held, on the structure from r²SCAN", "program": "dft", "known_error": "In our tests of HSE06 on 19 crystals without moments, the electronic permittivity was typically 2% from the measured one, and at worst 35% too low."}, "notes": ["The indices and the reflectance, at normal incidence, hold well below the gap and above the vibrations, and the polarisability is by Clausius and Mossotti's relation. A single permittivity is a mean over directions, and the single index and the reflectance follow from the mean electronic permittivity. The principal indices are listed lowest first, and the birefringence is their spread.", "Tensors have x along a and y in the plane of a and b, and a Born tensor is that of the atom at its site's listed position, with a row for each direction of the field. An element's sites are numbered in the structure's order.", "The structure's stability wasn't tested in HSE06.", "The remaining notes are on the crystal's structure and ground state.", "The gap in r²SCAN is typically 20 to 30% too narrow, by our tests."], "structure": {"origin_choice": 2, "cell": {"a": 6.632, "c": 4.881}, "sites": [["Li", "4d", 0.25, 0.25, 0.17], ["Li", "8f", 0.5363, 0.4637, 0.25], ["Mo", "2a", 0.75, 0.25, 0.75], ["N", "8g", 0.25, 0.5086, 0.4486]], "relaxed_in": "r²SCAN", "starting_structure": "a calculated one from the Materials Project"}, "values": {"electronic_permittivity": 4.6, "refractive_index": 2.14, "principal_refractive_indices": [2.027, 2.2, 2.2], "birefringence": 0.174, "reflectance_below_the_gap": 0.132, "electronic_polarisability_Å3_per_formula_unit": 14.0, "electronic_permittivity_tensor": [[4.84, 0, 0], [0, 4.84, 0], [0, 0, 4.11]], "born_charges_e": [{"site": "Li1", "mean": 1.22, "tensor": [[1.39, 0, 0], [0, 1.37, 0], [0, 0, 0.9]]}, {"site": "Li2", "mean": 0.9, "tensor": [[0.86, -0.45, -0.01], [-0.45, 0.86, -0.01], [0.25, 0.25, 0.96]]}, {"site": "Mo", "mean": 3.32, "tensor": [[3.81, 0, 0], [0, 3.81, 0], [0, 0, 2.35]]}, {"site": "N", "mean": -2.34, "tensor": [[-1.59, 0, 0], [0, -3.42, 1.18], [0, 0.8, -2.0]]}]}, "ground_state": {"method": "r²SCAN", "program": "dft", "energy_above_hull_meV_per_atom": 0, "magnetic_order": "none"}, "run_times": {"this_property": ["HSE06 single point (22 atoms, 3×3×3 k-mesh): 12 s on 16 vCPUs (AMD EPYC).", "HSE06 DFPT permittivity and Born charges with their ground state (22 atoms, 3×3×3 k-mesh, further k-points of its own for the field's response): 31 s on 16 vCPUs (AMD EPYC).", "Together these used 11 vCPU-minutes."]}}